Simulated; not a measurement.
{"formula": "Rb2K3IO6", "space_group": "C2/m", "property": "refractive index and optical absorption", "method": {"name": "r²SCAN by independent particles, moved to HSE06's gap, without excitons, local fields, phonons or spin–orbit coupling", "program": "dft", "known_error": "In our tests on 54 crystals with direct gaps over 1.2 eV, it missed the refractive index measured below the gap by 3% on average, while Abbe numbers were about a quarter too high, and absorption near the edge was often only half the measured."}, "notes": ["If p, d or f levels of I form a band edge, spin–orbit coupling mixes them, which can brighten a weak or forbidden transition, though not one that parity forbids, and can shrink the spread between polarisations.", "The onsets share the error of HSE06's gap. In our tests on 150 semiconductors to which it gave 1 to 4 eV, HSE06 missed the measured gap by 0.3 eV on average, and was up to about 1 eV too narrow in ionic ones.", "The remaining notes are on the crystal's structure and ground state.", "The gap in r²SCAN is typically 20 to 30% too narrow, by our tests."], "values": {"refractive_index_at_long_wavelengths": 1.69, "electronic_permittivity": 2.84, "refractive_index_at_589_nm": 1.71, "refractive_index_at_589_nm_by_polarisation": {"at 8° from a": 1.7, "along b": 1.71, "nearly perpendicular to the ab plane": 1.72}, "birefringence_at_long_wavelengths": 0.014, "birefringence_at_589_nm": 0.016, "abbe_number": 39, "onset_of_direct_absorption_at_1_per_μm_eV": 4.43, "onset_above_band_gap_eV": 0.88, "onset_of_direct_absorption_at_10_per_μm_eV": 5.16, "direct_absorption_at_589_nm_per_μm": 0, "efficiency_of_an_ideal_solar_cell_0.5_μm_thick_by_direct_absorption_percent": 0.0}, "structure": {"cell": {"a": 6.498, "b": 11.068, "c": 6.478, "beta": 112.6}, "sites": [["Rb", "4g", 0, 0.3221, 0], ["K", "2a", 0, 0, 0], ["K", "4h", 0, 0.1651, 0.5], ["I", "2d", 0, 0.5, 0.5], ["O", "4i", 0.3272, 0, 0.6799], ["O", "8j", 0.1899, 0.3776, 0.6875]], "relaxed_in": "r²SCAN", "starting_structure": "a calculated one from the Open Quantum Materials Database"}, "ground_state": {"method": "r²SCAN", "program": "dft", "energy_above_hull_meV_per_atom": 0, "magnetic_order": "none"}, "notes_on_the_results": {"notes": ["Every transition is moved up by 1.07 eV, which makes the least direct gap 3.59 eV, as in HSE06. The band gap in HSE06 is 3.55 eV, and without phonons nothing is absorbed between the two.", "The transition across r²SCAN's least direct gap, at Γ, is forbidden or nearly so: its Kane energy 2|p|²/m is under 0.01 eV. The first transition at that point whose mean Kane energy is 1 eV or more lies 0.85 eV higher.", "Direct absorption that is under 1 per μm, but can still matter in a thick piece, begins at the least direct gap of 3.59 eV.", "Some polarisation reaches 1 per μm at 4.42 eV, and at 4.50 eV all of them do, a spread of 0.08 eV. The first polarisation lies perpendicular to the ab plane and the last along b, 90° apart.", "Up to 11 eV, the mean ε₂, smoothed by 0.1 eV, has peaks of 1.4 at 5.7 eV and 6.9 at 10.0 eV."]}, "run_times": {"this_property": ["HSE06 single point with band energies (12 atoms, 48 k-points, bands at 3 k-points): 20 s on 16 vCPUs (Intel Xeon).", "r²SCAN single point with independent-particle optics (12 atoms, 84 k-points, 93 bands, k·p interpolation between the k-points): 28 s on 4 vCPUs (AMD EPYC).", "r²SCAN single point with independent-particle optics (12 atoms, 84 k-points, 1 k-point for the optics, 22 empty bands): 18 s on 4 vCPUs (Intel Xeon).", "Together these used 8.4 vCPU-minutes."]}}